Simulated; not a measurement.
{"formula": "CaMnSnBr6", "space_group": "P-31c", "property": "magnetic ground state among collinear orders", "method": {"name": "r²SCAN+U+rVV10 (U = 1.7 eV on Mn)", "program": "dft", "known_error": "On oxides and halides with a U in our tests, it told rightly whether a magnet has a net moment or is an antiferromagnet in 158 of 184, missed measured ordered moments by 0.3 μB on average, and gave an order to 10 of 11 that really have none. Its competing phases and elements may have used any of our builds. Put on one zero, their energies agreed within 0.13 meV per atom in nine of ten, but about one magnetic run in fifty ended in another state."}, "notes": ["The moments are spins alone, and a site's is that within a sphere whose radius is about 0.4 of its atom's shortest bond.", "The values with spin–orbit coupling rest on a further run, with no atom moved and the spins started along c. All the others leave it out.", "In our tests on five chlorides and bromides, the gap in r²SCAN with a U was up to 1.5 eV too narrow.", "With spin–orbit coupling a gap in r²SCAN+U+rVV10 is usually too narrow, so it needn't be nearer the real one than the gap without."], "caution": "Some of these results are doubtful; see the notes after them.", "structure": {"cell": {"a": 7.085, "c": 12.779}, "sites": [["Ca", "2c", "1/3", "2/3", 0.25], ["Mn", "2d", "2/3", "1/3", 0.25], ["Sn", "2b", 0, 0, 0], ["Br", "12i", 0.0195, 0.3609, 0.6277]], "relaxed_in": "r²SCAN+U+rVV10 (U = 1.7 eV on Mn)", "starting_structure": "a calculated one from the Alexandria database"}, "values": {"magnetic_order": "antiferromagnetic", "kind_of_order_is_decided_in_this_method": true, "net_moment_μB_per_formula_unit": 0.0, "site_moments_μB": {"Mn": [4.56, -4.56]}, "with_spin_orbit": {"sizes_of_spin_moments_μB": {"Mn": 4.56}}, "without_it_on_the_same_k_points": {"sizes_of_spin_moments_μB": {"Mn": 4.56}}, "list_of_orders": [{"order": "spins opposed in 2/3 of the Mn–Mn pairs at 7.08 Å and 1/3 at 7.59 Å", "energy_meV_per_magnetic_atom": -2.1}, {"order": "the ground state's order (spins opposed in none of the Mn–Mn pairs at 7.08 Å and all at 7.59 Å)", "energy_meV_per_magnetic_atom": -2.0}, {"order": "spins opposed in 2/3 of the Mn–Mn pairs at 7.08 Å and half at 7.59 Å", "energy_meV_per_magnetic_atom": -1.0}, {"order": "spins opposed in none of the Mn–Mn pairs at 7.08 Å and half at 7.59 Å", "energy_meV_per_magnetic_atom": -0.8}, {"order": "parallel spins", "energy_meV_per_magnetic_atom": 0}]}, "ground_state": {"method": "r²SCAN+U+rVV10", "program": "dft", "energy_above_hull_meV_per_atom": 37}, "notes_on_the_results": {"notes": ["By their coarse meshes of k-points, the list's energies can be several meV off.", "Spins are parallel out to 7.08 Å, and opposed in all of the Mn–Mn pairs at 7.59 Å and in all at 10.38 Å. The spins form alternating (001) layers, 6.4 Å apart. With its spins parallel, the net moment is 5.00 μB per formula unit, which counts the spin outside the spheres too.", "This is the lowest state found from six collinear starts. The list's distances and energies, per Mn, are from rougher runs with fewer k-points, on the structure relaxed from parallel spins. With the full k-points, and relaxed only where that promised a gain, this state lies 1.5 meV per Mn below parallel spins. Relaxing this order promised next to no gain, so its structure is the one to which the parallel start relaxed. The order that is lowest in the list has no final run to set against this one, so the pattern of the opposed spins is in doubt. The list leaves out further states, from −0.5 up."]}}